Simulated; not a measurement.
{"formula": "Cr3GaC", "space_group": "Pm-3m", "property": "electric field gradients and quadrupole couplings", "method": {"name": "r²SCAN", "program": "dft", "known_error": "In our tests on 74 crystals, none a known magnet or with a U, 83 quadrupole couplings lay typically 10% from the measured ones, but small ones can be far off, and in four salts with nearly degenerate d orbitals Fe's Mössbauer splittings were mostly 1.6 to 3 times too large."}, "notes": ["The gradients are for atoms at rest. Vzz is the tensor's principal value of largest size. A coupling is the size of eQVzz/h, for the isotope's tabulated quadrupole moment Q (Stone, IAEA, INDC(NDS)-0833, 2021).", "The gradients are those of the magnetic state, whose order, uneven filling of the orbitals or slight distortion can give a site a gradient or an asymmetry that the structure's symmetry forbids. Where it makes a site's atoms differ, the largest is given. An NQR line leaves out the hyperfine field of that order, which would split it.", "The remaining notes are on the crystal's structure and ground state.", "r²SCAN puts the magnetic metals Cr, Fe and Co too low in energy beside many of their compounds, so one that has been made can seem unstable, most of all where that element is among its competing phases.", "r²SCAN can give a metal moments that are too large, or that the real one lacks, and can choose the wrong order."], "values": {"sites": {"Cr": {"Vzz_1e21_V_per_m2": -7.25, "asymmetry": 0.0, "Vzz_axis": "along ⟨100⟩ (towards a neighbouring C)", "isotope": "53Cr", "quadrupole_coupling_size_MHz": 26.3, "highest_NQR_line_MHz": 13.1}, "Ga": {"Vzz_1e21_V_per_m2": 0.0}, "C": {"Vzz_1e21_V_per_m2": 0.0}}}, "structure": {"cell": {"a": 3.952}, "sites": [["Cr", "3c", 0, 0.5, 0.5], ["Ga", "1a", 0, 0, 0], ["C", "1b", 0.5, 0.5, 0.5]], "relaxed_in": "r²SCAN", "starting_structure": "a calculated one from the Alexandria database"}, "ground_state": {"method": "r²SCAN", "program": "dft", "energy_above_hull_meV_per_atom": 81, "magnetic_order": "ferromagnetic"}, "notes_on_the_results": {"notes": ["Among the atoms of Cr, Vzz lies along 3 different directions.", "By Löwdin's projections, Cr's d orbitals hold 5.04 electrons, and dxy + dx²−y² − (dxz + dyz)/2 − dz² is +0.17, with z along the axis of Vzz. These counts move charge from anions to cations, so they compare only between sites with like neighbours, and to about 0.03 electron. A positive imbalance makes Vzz more positive, but uneven p orbitals, which aren't counted, often outweigh it."]}, "run_times": {"this_property": ["r²SCAN single point with electric field gradients, 2 runs (5 atoms, spin-polarised): 31 s (3,456 k-points) and 43 s (6,912 k-points) on 4 vCPUs (AMD EPYC).", "r²SCAN single point (5 atoms, 2,048 k-points, spin-polarised): 21 s on 4 vCPUs (AMD EPYC).", "Together these used 6.3 vCPU-minutes."]}}